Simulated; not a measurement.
{"formula": "NaMnZr2F11", "space_group": "C2/m", "property": "magnetic ordering temperature, exchange couplings and magnons", "method": {"name": "r²SCAN+U (U = 1.7 eV on Mn) fit to collinear orders' energies, with a classical Monte Carlo", "program": "The DFT code and UppASD 6.0.2", "known_error": "On oxides and fluorides with a U it was mostly too low, and came within a quarter of the measured ordering temperature for 7 of 9 in our first test but only 1 of 11 in a second, where it gave 0.1 to 2 times the measured one, and it was far too high for a ferromagnetic iodide."}, "notes": ["These values belong to the calculated collinear order, which may well not be the real one, and another order would have others.", "The couplings are from the energies of collinear orders, with the relaxed crystal held. 10 runs were made, in cells of up to 30 atoms. The k-meshes have 24 to 30 points.", "They are fitted to E = −Σ J e·e over pairs of unit vectors, so a positive J favours parallel spins. There are 5 couplings, out to 9.1 Å, which take in those of longer bonds. They have as many terms as there are energies, so nothing tests the fit.", "The model leaves out anisotropy, which can hold a collinear order against a small gain.", "The Curie–Weiss temperature is much rougher than an ordering temperature, and can have the wrong sign where couplings compete.", "A coupling's neighbours are the number of such pairs that an atom of its first site has, on average.", "With the same couplings, quantum spins S would have mean-field and Curie–Weiss temperatures (S + 1)/S times as large as these classical ones.", "With a U the couplings and magnons may still be too strong. Classical spins order too low, which can hide that in the temperature.", "The remaining notes are on the crystal's structure and ground state.", "In our tests on five chlorides and bromides, the gap in r²SCAN with a U was up to 1.5 eV too narrow. We have tested no fluoride, whose gap may be several eV too narrow.", "r²SCAN+U can choose the wrong magnetic order, or give one to a crystal that really has none."], "caution": "The crystal's structure or ground state is in some doubt; see the notes after the results.", "values": {"neel_temperature_K": null, "mean_field_temperature_K": 1.7, "curie_weiss_temperature_K": -1.9, "model_keeps_the_order": false, "magnon_bandwidth_meV": null, "mean_spins_with_what_they_induce_μB": {"Mn": 5.0}, "chief_couplings": [{"pair": "Mn–Mn", "distance_Å": 5.74, "neighbours": 4, "spins": "half opposed", "J_meV": -0.02}, {"pair": "Mn–Mn", "distance_Å": 6.82, "neighbours": 2, "spins": "opposed", "J_meV": -0.21}, {"pair": "Mn–Mn", "distance_Å": 7.83, "neighbours": 2, "spins": "opposed", "J_meV": 0.0}, {"pair": "Mn–Mn", "distance_Å": 7.89, "neighbours": 4, "spins": "half opposed", "J_meV": 0.0}, {"pair": "Mn–Mn", "distance_Å": 9.09, "neighbours": 2, "spins": "parallel", "J_meV": 0.0}]}, "structure": {"cell": {"a": 9.239, "b": 6.816, "c": 7.831, "beta": 116.27}, "sites": [["Na", "2a", 0, 0, 0], ["Mn", "2c", 0, 0, 0.5], ["Zr", "4i", 0.4983, 0, 0.7676], ["F", "2d", 0, 0.5, 0.5], ["F", "4g", 0, 0.3302, 0], ["F", "4i", 0.2544, 0, 0.6506], ["F", "4i", 0.2654, 0, 0.1063], ["F", "8j", 0.0118, 0.209, 0.3057]], "relaxed_in": "r²SCAN+U (U = 1.7 eV on Mn)", "starting_structure": "a measured one from the Crystallography Open Database"}, "ground_state": {"method": "r²SCAN+U", "program": "dft", "energy_above_hull_meV_per_atom": 1, "magnetic_order": "antiferromagnetic", "kind_of_order_is_decided_in_this_method": false}, "notes_on_the_results": {"notes": ["All of one atom's couplings add up to: Mn +0.43 meV. In such a sum each counts as positive where it favours this order. In the model, parallel spins lie 0.46 meV per spin above this order, with the structure held.", "Cooling periodic samples in UppASD finds nothing that counts as another order, but minimising the model's energy in our own scripts finds a coplanar state, such as a spiral, under 0.01 meV per spin below this order. That gain is 0.1% of that state's energy. In that state the Mn–Mn pairs at 5.74 Å that are parallel in this order have a mean cosine of +0.39, and the Mn–Mn pairs at 5.74 Å that are opposed in this order have a mean cosine of −0.45.", "In a classical Monte Carlo (UppASD) a sample that wasn't shaped for the lower state orders at 0.10 K, against 1.7 K in mean field. Since that state isn't the collinear order that was calculated, only the mean-field figure, which is nearly the same for both, is given as a value. In two directions or three the order has next to no stiffness against a slow twist, since its couplings are weak there, or cancel. The Monte Carlo's figure then rests on what little holds the order together, and on the shape of the sample that was simulated, so it isn't given as a value. Whether and where the real crystal orders would also depend on quantum fluctuations and on the anisotropy, which is left out.", "The remaining notes are on the crystal's structure and ground state.", "The magnetic order is undecided, since the lowest states are too close to rank with confidence.", "The gap depends on the order: in r²SCAN+U and on the same k-points, another state, with a net moment of 5.0 μB per formula unit, has a gap that is 0.13 eV narrower."]}, "run_times": {"this_property": ["r²SCAN+U single point, 10 runs (30 atoms, spin-polarised): from 10 s to 16 s (both of those: 24 k-points) on 16 vCPUs (AMD EPYC), summing to 2.1 min.", "UppASD, classical Heisenberg Monte Carlo temperature scan with the model's ground state and spin waves (2 spins and 14 couplings per cell, supercells of some thousands of spins): 44 s on 16 vCPUs (AMD EPYC).", "Together these used 45 vCPU-minutes."]}}